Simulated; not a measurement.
{"formula": "LuIr2", "space_group": "Fd-3m", "property": "relaxed structure and ground state", "method": {"name": "vdW-DF2", "program": "VASP 6.6.1", "in_general": "The crystal is relaxed with density functional theory in VASP, a plane-wave PAW code, using vdW-DF2, a nonlocal van der Waals functional, with spin. DFT starts from a learned potential's guess (PET-MAD or PET-OMat) where that lies near the starting structure, and from the starting structure too where the guess goes far. A few collinear magnetic orders are tried wherever a moment survives, and the relaxation keeps the starting symmetry unless such an order lowers it. All this is at 0 K, for perfectly ordered crystals, without zero-point energy, spin–orbit coupling or a Hubbard U. VASP gives the energies, forces and stresses, and our own optimiser moves the atoms and the cell, with the stress corrected for the finite cutoff."}, "values": {"volume_Å3_per_atom": 19.06, "density_g_per_cm3": 16.24, "formation_energy_eV_per_atom": -0.845, "band_gap_eV": 0.0, "magnetic_order": "none"}, "structure": {"origin_choice": 2, "cell": {"a": 7.706}, "sites": [["Lu", "8a", 0.125, 0.125, 0.125], ["Ir", "16d", 0.5, 0.5, 0.5]], "relaxed_in": "vdW-DF2", "starting_structure": "a measured one from the Crystallography Open Database", "before_relaxation": {"space_group": "Fd-3m", "origin_choice": 2, "cell": {"a": 7.453}, "sites": [["Lu", "8a", 0.125, 0.125, 0.125], ["Ir", "16d", 0.5, 0.5, 0.5]]}}, "measured": ["Measured at an unlisted temperature: a = 7.453 Å (Takano et al., Solid State Communications 61, 611, 1987; COD 1522985). The relaxed volume is 10.5% larger."], "notes_on_the_results": {"notes": ["Relaxed LuIr₂: space group Fd-3m, 6 atoms in the primitive cell, 19.06 Å³ per atom, 16.24 g/cm³", "Neighbours: Lu has 12 Ir at 3.19 Å and 4 Lu at 3.34 Å. Ir has 6 Ir at 2.72 Å and 6 Lu at 3.19 Å [icosahedron].", "Formation energy: −0.845 eV per atom, from hcp Lu (space group P6_3/mmc) and fcc Ir (space group Fm-3m).", "Magnetism: no moments. No lower state came from starting with parallel or opposed spins.", "Band gap (vdW-DF2): none, so it is a metal. The density of states at the Fermi level, averaged over about 0.1 eV, is 0.61 per eV per atom."]}, "run_times": {"this_calculation": ["VASP, vdW-DF2 single point, 9 runs (6 atoms): from 35 s (6×6×6 k-mesh, light settings) to 1.7 min (6×6×6 k-mesh, spin-polarised, light settings) on 16 vCPUs, summing to 9.6 min.", "The learned potential PET-OMat, finite-difference Hessian to precondition DFT's relaxation (6 atoms): 7 s on 4 vCPUs (Intel Xeon).", "VASP, vdW-DF2 relaxation (6 atoms, 6×6×6 k-mesh, 3 steps): 1.9 min on 16 vCPUs (AMD EPYC).", "VASP, vdW-DF2 single point with band energies (6 atoms, 7×7×7 k-mesh, bands at 45 k-points): 1.7 min on 16 vCPUs (Intel Xeon).", "Together these used 3.5 vCPU-hours."]}}